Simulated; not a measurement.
{"formula": "BaInTaO5", "space_group": "C2/c", "property": "electric field gradients and quadrupole couplings", "method": {"name": "r²SCAN", "program": "dft", "known_error": "In our tests on 74 crystals, 83 quadrupole couplings of various elements lay typically 10% from the measured ones, and within 25% four times in five, though small ones can be far off."}, "notes": ["The gradients are for atoms at rest. Vzz is the tensor's principal value of largest size. A coupling is the size of eQVzz/h, for the isotope's tabulated quadrupole moment Q (Stone, IAEA, INDC(NDS)-0833, 2021). A site's number counts its element's sites in the structure's order.", "Spin–orbit coupling is left out, which can move the gradients at and beside In and Ta. In our tests it moved some heavy elements' by next to nothing, and Bi's in Bi₂Se₃ by over half.", "The remaining notes are on the crystal's structure and ground state.", "In a wide-gap oxide of Ti, V, Nb, Ta, Mo or W, the gap in r²SCAN is typically 0 to 15% below the measured edge of absorption, by our tests."], "caution": "Some of these results are doubtful; see the notes after them.", "values": {"sites": {"Ba": {"Vzz_1e21_V_per_m2": 18.1, "asymmetry": 0.4, "isotope": "137Ba", "quadrupole_coupling_size_MHz": 103, "highest_NQR_line_MHz": 53.1}, "In": {"Vzz_1e21_V_per_m2": 3.92, "asymmetry": 0.51, "Vzz_axis": "at 71° to its shortest bond (to O)", "isotope": "115In", "quadrupole_coupling_size_MHz": 73.1, "highest_NQR_line_MHz": 11.9}, "Ta": {"Vzz_1e21_V_per_m2": 6.0, "asymmetry": 0.36, "isotope": "181Ta", "quadrupole_coupling_size_MHz": 460, "highest_NQR_line_MHz": 97.3}, "O1": {"Vzz_1e21_V_per_m2": -1.87, "asymmetry": 0.85, "isotope": "17O", "quadrupole_coupling_size_MHz": 1.16, "highest_NQR_line_MHz": 0.314}, "O2": {"Vzz_1e21_V_per_m2": 6.17, "asymmetry": 0.12, "isotope": "17O", "quadrupole_coupling_size_MHz": 3.82, "highest_NQR_line_MHz": 1.14}, "O3": {"Vzz_1e21_V_per_m2": 6.0, "asymmetry": 0.04, "isotope": "17O", "quadrupole_coupling_size_MHz": 3.71, "highest_NQR_line_MHz": 1.11}}}, "structure": {"cell": {"a": 7.218, "b": 9.798, "c": 7.71, "beta": 113.15}, "sites": [["Ba", "4e", 0, 0.3272, 0.25], ["In", "4e", 0, 0.691, 0.25], ["Ta", "4a", 0, 0, 0], ["O", "4e", 0, 0.0471, 0.25], ["O", "8f", 0.0939, 0.1907, 0.5827], ["O", "8f", 0.2143, 0.4416, 0.9186]], "relaxed_in": "r²SCAN", "starting_structure": "a guess, made by putting other elements into a known structure and scaling its cell"}, "ground_state": {"method": "r²SCAN", "program": "dft", "energy_above_hull_meV_per_atom": 96, "magnetic_order": "none"}, "notes_on_the_results": {"notes": ["By Löwdin's projections, In's p orbital along the axis of Vzz holds 0.38 electrons, and the two across it 0.41 each on average. These counts move charge from anions to cations, so they compare only between sites with like neighbours, and to about 0.03 electron. In our tests an imbalance of under 0.2 electron followed the gradient poorly.", "Where the asymmetry is near 1, Vzz's sign and axis say little."]}, "run_times": {"this_property": ["r²SCAN single point with electric field gradients (16 atoms, 180 k-points): 10 s on 16 vCPUs (AMD EPYC).", "r²SCAN single point (16 atoms, 180 k-points): 11 s on 16 vCPUs (AMD EPYC).", "Together these used 5.6 vCPU-minutes."]}}